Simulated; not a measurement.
{"material": "amorphous Mo₄₉Si₂₉Al₂₂", "nominal_atomic_percent": {"Al": 22.0, "Mo": 49.0, "Si": 29.0}, "how_its_cells_were_made": "The learned potential PET-MAD-S 1.6 cooled 6 melts of about 100 atoms (starting temperature 2200 to 2500 K) at 24 to 28 K/ps, with its pressure corrected to DFT's, to 45% of their starting temperature, and then to 300 K in a few ps. VASP, in r²SCAN at one k-point, without spin, then relaxed each glass's atoms and volume at 0 K. So fast a quench leaves more disorder than a real glass has, and the composition may really crystallise or unmix.", "cell": "Number 3 of 6. One cell's values scatter about the glass's.", "atoms_in_the_cell": {"Al": 22, "Mo": 49, "Si": 29}, "structure": {"method": "A learned potential's quench, relaxed in r²SCAN by VASP.", "cubic_cell_side_angstrom": 11.419, "positions_angstrom": {"Al": [[6.17, 9.47, 0.54], [8.37, 5.42, 4.98], [1.08, 3.46, 6.96], [3.53, 5.58, 10.3], [4.65, 8.88, 7.56], [7.18, 3.23, 5.27], [1.93, 1.9, 4.83], [11.39, 7.74, 7.16], [9.65, 6.62, 3.2], [9.31, 1.55, 10.5], [6.53, 2.15, 10.19], [1.79, 4.17, 0.95], [1.91, 8.18, 2.16], [9.84, 0.13, 8.44], [4.46, 5.38, 1.52], [7.84, 10.29, 6.93], [8.01, 6.5, 9.44], [3.19, 4.59, 5.76], [5.6, 2.89, 2.17], [11.37, 8.55, 4.08], [6.16, 10.79, 2.79], [2.52, 8.05, 9.08]], "Mo": [[5.48, 7.34, 9.97], [10.06, 3.08, 5.64], [4.18, 3.22, 11.19], [9.36, 8.84, 8.49], [3.25, 1.61, 6.94], [7.76, 8.35, 2.57], [9.86, 1.05, 1.79], [10.83, 3.52, 11.26], [6.04, 9.52, 5.12], [1.14, 6.47, 11.06], [8.37, 4.48, 7.4], [1.87, 5.91, 7.74], [0.88, 1.78, 2.45], [8.46, 8.51, 11.22], [8.81, 8.24, 5.31], [1.22, 1.6, 9.22], [2.75, 10.69, 8.31], [6.52, 0.74, 5.32], [0.47, 0.8, 6.79], [9.84, 3.9, 2.88], [10.39, 10.43, 10.92], [7.2, 5.28, 2.55], [8.88, 5.86, 0.48], [1.61, 10.78, 4.25], [3.08, 3.64, 3.14], [10.52, 10.12, 6.08], [5.24, 4.94, 4.11], [3.48, 3.69, 8.38], [3.57, 10.09, 1.62], [1.97, 9.17, 6.35], [10.79, 8.05, 1.3], [5.17, 0.54, 0.5], [10.67, 5.64, 8.9], [8.55, 10.7, 4.13], [8.09, 3.07, 1.06], [4.43, 9.85, 10.14], [5.6, 11.33, 7.99], [0.85, 6.08, 3.19], [4.18, 7.23, 5.59], [4.91, 7.87, 2.6], [3.99, 0.58, 3.67], [10.91, 5.51, 5.66], [6.8, 7.3, 7.19], [1.49, 9.39, 11.11], [10.39, 2.95, 8.36], [7.89, 1.92, 7.88], [6.29, 4.62, 11.25], [7.59, 11.07, 9.8], [6.04, 4.52, 8.74]], "Si": [[3.6, 9.3, 4.17], [5.95, 5.17, 6.38], [8.61, 4.07, 10.01], [5.55, 2.37, 7.37], [0.35, 10.04, 8.59], [9.31, 10.07, 1.77], [10.8, 7.93, 10.23], [1.23, 4.17, 9.6], [9.2, 0.85, 6.09], [3.2, 6.29, 3.49], [9.21, 6.71, 7.16], [0.37, 1.12, 0.08], [2.64, 0.17, 10.95], [4.04, 1.3, 9.4], [3.55, 7.87, 0.17], [4.03, 10.85, 6.0], [6.84, 9.0, 9.0], [10.82, 0.68, 4.28], [11.03, 5.45, 1.3], [3.19, 1.63, 1.54], [4.36, 6.26, 7.98], [0.64, 3.81, 4.01], [8.41, 1.8, 3.71], [4.71, 2.57, 4.89], [1.67, 6.87, 5.37], [6.57, 6.96, 0.78], [7.64, 0.54, 0.72], [0.48, 10.4, 1.87], [6.57, 7.14, 4.52]]}}, "density": {"method": "The volume that VASP's r²SCAN gave after the learned potential's quench.", "known_error": "Against 31 measured amorphous metals it was 3% high on average, and its root-mean-square error in a change was 9%.", "g_per_cm3": 6.81}, "resistivity": {"method": "Calculated by the Kubo–Greenwood formula, in r²SCAN without spin, by our plane-wave PAW DFT code, at 500 eV on a shifted 3×3×3 mesh. The formula's delta function is broadened to a half-width of 0.1 eV at 1/e of its height. The conductivity is averaged over the axes. The structure is VASP's relaxed one, with no thermal motion, so the temperature enters only by the Fermi function. Spin–orbit coupling, localisation beyond the cell, and a real sample's impurities, voids and surfaces are left out.", "known_error": "It narrowly missed our bar on 93 measured amorphous metals with under 40% of Mn, Fe and Co. It was about 10% low on average, and the root-mean-square error of the logarithm was 26% (32% among films), against 53% for one constant. By a split made afterwards, the 71 that are based on transition metals give 21% against 28%, with 83% of clearly different pairs in the right order, where our bar is 85%. All ten that measure over 300 µΩ cm came out at 0.4 to 0.7 of that. Only one of the 93 held nitrogen, and none was a boride or phosphide of an early transition metal.", "cautions": ["Some of these results are doubtful; see the notes after them."], "at_300_k_microohm_cm": 224.0, "at_other_broadenings_microohm_cm": {"0.05 eV": 233.0, "0.2 eV": 202.0, "0.4 eV": 183.0}, "notes_on_the_results": {"cautions": ["In this cell, the program found no broadening at which the conductivity is level at 300 K.", "The ten checked alloys that were calculated at over 200 µΩ cm came out at 0.5 to 1.4 of their measured values, and mostly too low."]}}, "density_of_states": {"method": "Our sums over the same levels, in r²SCAN without spin, by our plane-wave PAW DFT code, each broadened by exp(−x²/s²) with s = 0.15 eV, and counting both spins.", "known_error": "It wasn't checked against measurements. A measured Sommerfeld coefficient is larger than the bare one, by the electrons' coupling to vibrations and spins.", "at_the_fermi_level_per_ev_and_atom": 0.53}, "run_times": ["r²SCAN ground state and Kubo–Greenwood sums in our DFT code (100 atoms): 126 s on 16 vCPUs (AMD EPYC)."]}